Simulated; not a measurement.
{"formula": "Tl2CrO4", "space_group": "Pnma", "property": "refractive index and optical absorption", "method": {"name": "r²SCAN by independent particles, moved to HSE06's gap, without excitons, local fields, phonons or spin–orbit coupling", "program": "dft", "known_error": "In our tests on 54 crystals with direct gaps over 1.2 eV, it missed the refractive index measured below the gap by 3% on average, while Abbe numbers were about a quarter too high, and absorption near the edge was often only half the measured."}, "notes": ["If p, d or f levels of Tl form a band edge, spin–orbit coupling mixes them, which can brighten a weak or forbidden transition, though not one that parity forbids, and can shrink the spread between polarisations.", "The chromate ion also absorbs light below this gap, by an excitation within the ion, so the gap is no edge of absorption. The onsets and the Abbe number are then too high, and the index too low.", "The onsets share the error of HSE06's gap. We have no test on chromates, and in our tests on 35 oxides of other early transition metals with wide gaps, HSE06 lay 1.0 eV above the measured edge of absorption on average.", "Coordinates of k are in the reciprocal axes of the conventional cell.", "The remaining notes are on the crystal's structure and ground state.", "In a chromate or an alkali metal's vanadate, the gap in r²SCAN can be too wide, as four were by 15 to 23% in our tests."], "values": {"refractive_index_at_long_wavelengths": 2.25, "electronic_permittivity": 5.04, "refractive_index_at_589_nm": 2.37, "refractive_index_at_589_nm_by_polarisation": {"along a": 2.31, "along b": 2.44, "along c": 2.35}, "birefringence_at_long_wavelengths": 0.083, "birefringence_at_589_nm": 0.13, "abbe_number": 13, "onset_of_direct_absorption_at_1_per_μm_eV": 3.54, "onset_above_band_gap_eV": 0.24, "onset_of_direct_absorption_at_10_per_μm_eV": 3.6, "direct_absorption_at_589_nm_per_μm": 0, "efficiency_of_an_ideal_solar_cell_0.5_μm_thick_by_direct_absorption_percent": 1.0}, "structure": {"cell": {"a": 7.933, "b": 5.864, "c": 10.812}, "sites": [["Tl", "4c", 0.0071, 0.25, 0.211], ["Tl", "4c", 0.3226, 0.25, 0.9244], ["Cr", "4c", 0.2846, 0.25, 0.5757], ["O", "4c", 0.2289, 0.25, 0.4283], ["O", "4c", 0.491, 0.25, 0.5861], ["O", "8d", 0.2086, 0.018, 0.6407]], "relaxed_in": "r²SCAN", "starting_structure": "a measured one from the Crystallography Open Database"}, "ground_state": {"method": "r²SCAN", "program": "dft", "energy_above_hull_meV_per_atom": 0, "magnetic_order": "none"}, "notes_on_the_results": {"notes": ["Every transition is moved up by 0.83 eV, which makes the least direct gap 3.54 eV, as in HSE06. The band gap in HSE06 is 3.30 eV, and without phonons nothing is absorbed between the two.", "The transition across r²SCAN's least direct gap, at the zone-boundary point k = (0, 0.5, 0.5), is weak: its Kane energy 2|p|²/m is 0.78 eV, as a mean over polarisations (0.00 along a, 1.4 along b and 0.96 along c). Several states lie at each end, and the Kane energy is summed over those at one end. The first transition at that point whose mean Kane energy is 1 eV or more lies 0.86 eV higher. But absorption is strong just above that gap, so the transition across the least direct gap doesn't describe the edge.", "Some polarisation reaches 1 per μm at 3.54 eV, and at 3.71 eV all of them do, a spread of 0.17 eV. By axis, it is first reached at 3.71 eV along a, 3.54 eV along b and 3.54 eV along c.", "Up to 11 eV, the mean ε₂, smoothed by 0.1 eV, has peaks of 4.2 at 3.9 eV, 5.6 at 4.6 eV, 7.6 at 6.4 eV and 7.9 at 7.6 eV."]}, "run_times": {"this_property": ["HSE06 single point with band energies (28 atoms, 24 k-points, bands at 5 k-points): 27 s on 32 vCPUs (AMD EPYC).", "r²SCAN single point with independent-particle optics (28 atoms, 36 k-points, 18-point k-mesh for the optics, 248 bands, k·p interpolation between the k-points): 2.0 min on 4 vCPUs (AMD EPYC).", "r²SCAN single point with independent-particle optics (28 atoms, 36 k-points, 1 k-point for the optics, 69 empty bands): 39 s on 4 vCPUs (AMD EPYC).", "Together these used 25 vCPU-minutes."]}}